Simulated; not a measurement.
{"formula": "RbCeTe2", "space_group": "R-3m", "property": "electric field gradients and quadrupole couplings", "method": {"name": "r²SCAN+rVV10", "program": "dft", "known_error": "In our tests on 74 crystals, none a known magnet or with a U, 83 quadrupole couplings lay typically 10% from the measured ones, but small ones can be far off, and in four salts with nearly degenerate d orbitals Fe's Mössbauer splittings were mostly 1.6 to 3 times too large."}, "notes": ["The gradients are for atoms at rest. Vzz is the tensor's principal value of largest size. A coupling is the size of eQVzz/h, for the isotope's tabulated quadrupole moment Q (Stone, IAEA, INDC(NDS)-0833, 2021).", "Spin–orbit coupling is left out, which can move the gradients at and beside Ce and Te. In our tests it moved some heavy elements' by next to nothing, and Bi's in Bi₂Se₃ by over half.", "The gradients are those of the magnetic state, whose order, uneven filling of the orbitals or slight distortion can give a site a gradient or an asymmetry that the structure's symmetry forbids. Where it makes a site's atoms differ, the largest is given. An NQR line leaves out the hyperfine field of that order, which would split it.", "The remaining notes are on the crystal's structure and ground state.", "r²SCAN leaves the 4f electron of trivalent Ce at the Fermi level, which can make an insulator a metal. A partly filled 4f shell has several states in r²SCAN, and a calculation can end in one that is up to 0.1 eV per atom above the lowest.", "r²SCAN+rVV10 can choose the wrong magnetic order, or give one to a crystal that really has none."], "caution": "The crystal's structure or ground state is in some doubt; see the notes after the results.", "structure": {"cell": {"a": 4.672, "c": 25.226}, "sites": [["Rb", "3a", 0, 0, 0], ["Ce", "3b", 0, 0, 0.5], ["Te", "6c", 0, 0, 0.236]], "relaxed_in": "r²SCAN+rVV10", "starting_structure": "a measured one from the Crystallography Open Database"}, "values": {"sites": {"Rb": {"Vzz_1e21_V_per_m2": -2.7, "asymmetry": 0.0, "Vzz_axis": "along c", "isotope": "87Rb", "quadrupole_coupling_size_MHz": 8.71, "highest_NQR_line_MHz": 4.36}, "Ce": {"Vzz_1e21_V_per_m2": null}, "Te": {"Vzz_1e21_V_per_m2": 0.28, "asymmetry": 0.08}}}, "ground_state": {"method": "r²SCAN+rVV10", "program": "dft", "energy_above_hull_meV_per_atom": 0, "magnetic_order": "antiferromagnetic"}, "notes_on_the_results": {"notes": ["In 10²¹ V/m², Vzz comes out as +1.52 (asymmetry 0.05) at Ce. That isn't given as a value, since the f shell may be partly filled, and this calculation can't be relied on for which of its orbitals are filled.", "The remaining notes are on the crystal's structure and ground state.", "Beside the open 4f shell of trivalent Ce, the gap in r²SCAN+rVV10 usually opens at the 4f levels, and one of this size was typically a third of HSE06's in our tests."]}, "run_times": {"this_property": ["r²SCAN+rVV10 single point with electric field gradients (8 atoms, 128 k-points, spin-polarised): 45 s on 16 vCPUs (AMD EPYC)."]}}